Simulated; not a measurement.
{"formula": "IrZnIn", "space_group": "Pmmm", "property": "optical response and colour of a metal", "method": {"name": "r²SCAN", "program": "dft", "known_error": "In our tests on 21 metals, its reflectance near 633 nm missed the measured one by 4 percentage points in the median, but by 19 to 28 in copper, TiN and AuAl₂, and in an earlier test by 38 in VN."}, "notes": ["The spectrum is that of independent particles, without local fields or spin–orbit coupling. The free electrons' damping isn't calculated, but taken as 0.1 eV. The transitions between bands are smeared by 0.1 eV, and their lifetimes, which would smooth peaks and dips, are left out.", "A reflectance is a flat surface's at normal incidence, and the colour is that of its mirror reflection in daylight. They and ε are means over polarisations. The film is free-standing and has that mean ε, and the sunlight is AM1.5G. The sphere is far smaller than the wavelength, and a value for a range is a mean over photon energy.", "The lowest plasmon is taken as the first energy at which ε₁ rises through zero with an ε₂ under 2, or under 5 if that zero is sharp. The strongest peak of energy loss can lie far higher. Over 8 eV ε₁ often grazes zero, so the plasmon can be many eV wide, and another zero could have counted. Its energy hasn't been tested against measurement."], "structure": {"cell": {"a": 2.915, "b": 4.261, "c": 4.585}, "sites": [["Ir", "1a", 0, 0, 0], ["Zn", "1f", 0.5, 0.5, 0], ["In", "1d", 0.5, 0, 0.5]], "relaxed_in": "r²SCAN", "starting_structure": "a calculated one from the Alexandria database"}, "values": {"unscreened_plasma_energy_of_free_electrons_eV": 6.85, "least_unscreened_plasma_energy_over_polarisations_eV": 5.6, "polarisation_of_plasmon_and_onset": "along c", "lowest_plasmon_eV": 12.95, "interband_onset_eV": null, "reflectance_percent": {"450 nm": 29, "550 nm": 40, "633 nm": 54, "650 nm": 56}, "permittivity_at_633_nm": {"ε1": -3.6, "ε2": 4.8}, "interband_ε2": {"0.5 eV": 3.5, "0.75 eV": 2.1, "1 eV": 3.1, "1.25 eV": 3.4, "1.5 eV": 3.5, "2 eV": 4.1, "3 eV": 4.8, "5 eV": 10}, "plasmonic_quality_−ε1/ε2_at_633_nm": 0.75, "colour_CIELAB": {"L*": 71, "a*": 7, "b*": 17, "C*": 18}, "sunlight_absorbed_by_an_opaque_piece_percent": 38, "daylight_through_a_10_nm_film_percent": 63, "width_of_hyperbolic_range_eV": 0.0, "absorption_of_a_small_sphere_in_water_um2_per_um3": {"400 to 700 nm": 32, "700 to 1350 nm": 8.2}, "mean_interband_ε2_from_800_to_2500_nm": 2.9}, "ground_state": {"method": "r²SCAN", "program": "dft", "energy_above_hull_meV_per_atom": 9, "magnetic_order": "none"}, "notes_on_the_results": {"notes": ["The free electrons' plasma energy is 6.85 eV (5.6 along a, 7.2 along b and 7.6 along c). The plasmon is given for light polarised along c, where the crystal conducts best. That polarisation's ε₁ first rises through zero at 2.54 eV, but with an ε₂ of 4.8 that is too damped to count as a plasmon. With such a loss a zero counts only if its width is under a fifth of its energy, and this one's width is 1.41 eV. The lowest zero that is sharp, or has little loss, is the plasmon at 12.95 eV.", "Up to 8 eV, the mean ε₂ of the transitions between bands has a local peak of 12 at 4.4 eV. For light polarised along c, the ε₂ of the transitions between bands is already over 1 at 0.3 eV, the lowest energy that is looked at, so no onset is given. A clear window, in which it stays under 1 just above the plasmon, is looked for only where the plasmon lies under 5 eV.", "At 633 nm, by axis, ε is 2.1 + 5.5i along a, −6.0 + 4.4i along b and −6.8 + 4.4i along c. Depending on the polarisation, it reflects 26% along a, 67% along b and 70% along c, a contrast of 44 points.", "Between 0.5 and 5 eV, a small sphere of it in water absorbs with its most prominent peak at 2.20 eV, where its cross-section for each volume is 41 μm² per μm³ and ε is −3.3 + 4.0i for the polarisation that absorbs most. The sphere's plasmon needs ε₁ near −3.5 and a small ε₂.", "From 5.30 eV to 6.72 eV, ε₁ is negative for one polarisation and positive for another, and that is the widest of several such stretches. But to count as hyperbolic it has to be larger in size than ε₂ in both, and no such range is 0.05 eV wide. Within that stretch it comes nearest at 6.06 eV, where ε is −3.5 + 10i along a, 2.7 + 7.5i along b and −3.0 + 9.7i along c."]}, "run_times": {"this_property": ["r²SCAN single point with independent-particle optics (3 atoms, 1,040 k-points, 23 empty bands, k·p interpolation between the k-points): 5.2 min on 4 vCPUs (AMD EPYC)."]}}